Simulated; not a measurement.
{"formula": "BiSbSe3", "space_group": "Pnma", "property": "point defect", "of": {"defect": "Sb on Bi's site"}, "method": {"name": "r²SCAN+rVV10 supercell at one k-point, searched from several starting structures in PBEsol, corrected for its size, and set against HSE06's band edges", "program": "VASP 6.6.1, with our DFT code for the band edges and the permittivity, and pydefect 0.10.1 for the correction", "known_error": "This sort of defect wasn't checked systematically, but donors' levels deeper than 0.1 eV were 0.4 eV from measured ones on average, and anion vacancies' 0.6 eV; formation energies were 0.5 eV off for Schottky and Frenkel pairs, nearly all in halides, and a like calculation of neutral oxygen vacancies was 0.8 eV off."}, "notes": ["Charges from +2 to −2 were calculated, in a supercell of 60 atoms whose images lie 11.6 Å apart. There, at one mean-value k-point, away from Γ, VASP relaxed 17 defect structures with PBEsol, and then, with r²SCAN+rVV10, the best at each charge that the defect held. A relaxation stops, often at its first step in the second functional, once it is predicted to gain under 4 meV more in the first or 8 meV in the second, and that gain is counted. One that runs out of steps may have up to 50 meV left. The size correction (after Kumagai and Oba) uses a static permittivity of 16 to 128 by axis.", "An electron that might trap itself beside it wasn't sought. Only the nearest neighbours are listed, so longer bonds may be left out.", "The remaining notes are on the crystal's structure and ground state.", "The ground state's band edges weren't searched for again with spin–orbit coupling, so its gap with that may be too wide. The ground state's two gaps alone don't show whether spin–orbit coupling has inverted the bands.", "Without spin–orbit coupling, the gap in r²SCAN+rVV10 of a compound of Pb, Bi or Po can be far wider than the real one, as it is in PbTe and Bi₂Te₃.", "With spin–orbit coupling a gap in r²SCAN+rVV10 is usually too narrow, unless the bands are inverted, so it needn't be nearer the real one than the gap without."], "caution": "Some of these results are doubtful; see the notes after them.", "values": {"host_band_gap_eV": 1.34, "stable_charges": [2, 0], "further_charges_may_be_stable": true, "transition_levels": [{"charges": "+2/0", "above_valence_band_eV": 0.23, "below_conduction_band_eV": 1.1}], "formation_energy_with_fermi_level_at_valence_band_top_eV": {"+2": -0.49, "0": -0.02, "-2": 2.79}, "formation_energy_with_fermi_level_in_mid_gap_eV": -0.02, "growth_for_these_energies": {"favours_the_defect": "most", "chemical_potentials_from_elements_at_0_K_eV": {"Sb": 0.0, "Bi": -0.37}, "in_equilibrium_with": ["the phases into which the crystal would decompose, in its place", "solid Bi₂Se₃ from the Materials Project", "solid Sb₂Se₃ from the Materials Project"]}}, "structure": {"cell": {"a": 11.902, "b": 4.065, "c": 11.578}, "sites": [["Bi", "4c", 0.0098, 0.25, 0.1671], ["Sb", "4c", 0.3517, 0.25, 0.9546], ["Se", "4c", 0.0543, 0.25, 0.6293], ["Se", "4c", 0.2105, 0.25, 0.3049], ["Se", "4c", 0.3728, 0.25, 0.5556]], "relaxed_in": "r²SCAN+rVV10", "starting_structure": "a calculated one from the Materials Project"}, "ground_state": {"method": "r²SCAN+rVV10", "program": "our DFT code", "energy_above_hull_meV_per_atom": 5, "magnetic_order": "none"}, "notes_on_the_results": {"notes": ["Aligned by the mean electrostatic potential, HSE06's valence-band top lies 0.18 eV below r²SCAN+rVV10's, and its conduction-band bottom 0.10 eV above r²SCAN+rVV10's, whose gap is 1.06 eV with the supercell's settings. These values leave out spin–orbit coupling, which narrows the ground state's gap by 0.29 eV. Unless it is said below, a deep level stays put while those edges move, so its depth changes by that edge's shift.", "The level (+2/0) takes more than one electron at once, and there the charge +1 lies at most 0.23 eV higher (which is what a free hole adds to the charge of 0), so the size of any negative U isn't known. No negative state was found to be stable in the gap (though the crossing (0/−2) lies only 0.07 eV inside the conduction band).", "At a charge of 0, it has 6 Se at 2.67 to 3.27 Å, where Bi had 6 Se at 2.78 to 3.20 Å. At a charge of +2, it has 4 Se at 2.64 to 3.27 Å, where Bi had 6 Se at 2.78 to 3.20 Å (of which 2 Se are now 3.28 to 3.57 Å away), and lies 0.4 Å off the site, and one Se atom has moved 0.8 Å off its site, and two Se have formed a bond of 2.41 Å.", "At a charge of −2 it or the atoms near it can rearrange, but the best such structure that was found misses being stable by 0.15 eV where it comes nearest: it has 3 Se at 2.65 to 3.34 Å and 1 Bi at 3.15 Å, where Bi had 6 Se at 2.78 to 3.20 Å (of which 3 Se are now 3.38 to 3.76 Å away), and lies 0.8 Å off the site.", "These energies put the crystal 5 meV per atom above its competing phases of other formulas, which is within the functional's error, so it is taken as level with them, which narrows the chemical potentials' range or fixes them.", "That near the valence-band top, and at so high a charge, (+2/0) may not lie in the gap at all, given the error of the correction for the cell's size.", "With the Fermi level less than 0.24 eV above the valence-band top its energy is below zero, so it would form until it had pushed the Fermi level back. When neutral it costs about nothing, so it mixes freely with the host."]}, "run_times": {"this_property": ["Our DFT code, r²SCAN single point (20 atoms, 20 k-points): 20 s on 4 vCPUs (Intel Xeon 6975P-C).", "Our DFT code, r²SCAN single point (20 atoms, 84 k-points): 15 s on 16 vCPUs (AMD EPYC).", "Our DFT code, r²SCAN single point with band energies, 3 runs (20 atoms, 20 k-points): from 13 s (bands at 22 k-points) to 21 s (bands at 54 k-points) on 16 vCPUs (AMD EPYC), summing to 50 s.", "Our DFT code, r²SCAN single point with band energies, 3 runs (20 atoms): from 18 s (20 k-points, bands at 10 k-points) to 28 s (32 k-points, bands at 4 k-points) on 4 vCPUs, summing to 72 s.", "Our DFT code, HSE06 single point with band energies (20 atoms, 32 k-points, bands at 3 k-points): 4.4 min on 32 vCPUs (AMD EPYC).", "Our DFT code, r²SCAN DFPT Γ-point phonons, permittivity and Born charges with their ground state (20 atoms, 40 k-points, further k-points of its own for the field's response): 49 min on 4 vCPUs (AMD EPYC 7R43).", "pydefect, finite-size charge corrections, 16 runs: 2 to 5 s each on 4 vCPUs, summing to 50 s.", "Its runs, timed or not, include those on the perfect crystal, and any on an element, but not those behind its hull of competing phases."]}}